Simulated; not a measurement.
{"formula": "BiSAt", "space_group": "P2_1/m", "property": "relaxed structure and formation energy", "method": {"name": "r²SCAN+rVV10", "program": "dft", "known_error": "On layered crystals in our tests, it missed measured formation enthalpies by 0.08 eV per atom and volumes by 1.9% on average."}, "notes": ["The values with spin–orbit coupling rest on a further run, with no atom moved. All the others leave it out. In our tests on four compounds of Pb, formation energies lay 0.12 eV per atom below measured enthalpies on average without the coupling, and 0.03 below with it.", "The hull is built from a list of measured and predicted phases of these elements, in the same method. Most of those were relaxed by a learned potential and then loosely by DFT, which in a few left the potential's cell as it was.", "Nearly all the compounds of At from which the hull is built are copies of like elements' compounds, so a missing competing phase is likelier than usual.", "Spin–orbit coupling, left out unless a result names it, is strong in At. In our r²SCAN tests it raised four astatides' formation energies by 0.2 eV per At atom, lowered KAtF₄'s by as much, and narrowed the astatides' gaps by up to 0.9 eV.", "Astatine has no stable isotope, so this crystal is radioactive.", "Its two gaps alone don't show whether spin–orbit coupling has inverted the bands.", "Without spin–orbit coupling, the gap in r²SCAN+rVV10 of a compound of Pb, Bi or Po can be far wider than the real one, as it is in PbTe and Bi₂Te₃.", "With spin–orbit coupling a gap in r²SCAN+rVV10 is usually too narrow, unless the bands are inverted, so it needn't be nearer the real one than the gap without."], "structure": {"cell": {"a": 7.373, "b": 4.192, "c": 7.06, "beta": 95.75}, "sites": [["Bi", "2e", 0.2211, 0.25, 0.0113], ["S", "2e", 0.9058, 0.25, 0.7892], ["At", "2e", 0.6223, 0.25, 0.2951]], "relaxed_in": "r²SCAN+rVV10", "before_relaxation": {"source": "a guess, made by putting other elements into another crystal's structure, with its cell estimated from like compounds, by learned potentials and a fit to DFT's volumes", "space_group": "P2_1/m", "cell": {"a": 7.514, "b": 4.192, "c": 7.767, "beta": 95.02}, "sites": [["Bi", "2e", 0.2178, 0.25, 0.0046], ["S", "2e", 0.9099, 0.25, 0.8094], ["At", "2e", 0.6176, 0.25, 0.2766]]}}, "values": {"formation_energy_eV_per_atom": -0.391, "energy_above_hull_meV_per_atom": 25, "band_gap_eV": 1.59, "gap_is_direct": false, "least_direct_gap_eV": 1.72, "density_g_per_cm3": 6.9, "volume_Å3_per_atom": 36.19, "magnetic_order": "none", "formation_energy_with_spin_orbit_eV_per_atom": -0.26, "band_gap_with_spin_orbit_eV": 0.2, "least_direct_gap_with_spin_orbit_eV": 0.47, "dimensions_of_bonding": 2, "is_polar": false, "nearest_neighbours_Å": {"Bi–S": 2.67, "Bi–At": 3.3}, "neighbours": {"Bi": "3 S (1 at 2.67 and 2 at 2.74 Å) and 3 At (2 at 3.30 and 1 at 3.40 Å) [BiS₃At₃ octahedron, angles 79 to 100°]", "S": "3 Bi (1 at 2.67 and 2 at 2.74 Å)", "At": "3 Bi (2 at 3.30 and 1 at 3.40 Å)"}, "shortest_distances_of_other_pairs_Å": {"Bi–Bi": 3.87}, "lowest_mixture_of_other_formulas": [{"formula": "Bi2S3", "space_group": "Pnma", "share_of_atoms": 0.556, "formation_energy_eV_per_atom": -0.454, "structure_is_from": "the Materials Project"}, {"formula": "BiAt3", "space_group": "R-3", "share_of_atoms": 0.444, "formation_energy_eV_per_atom": -0.355, "structure_is_by_analogy": true}], "energy_above_that_mixture_meV_per_atom": 18}, "notes_on_the_results": {"notes": ["DFT reaches this structure both by itself and after a learned potential has taken the relaxation's first steps. No distortion of lower symmetry was looked for, except any that an order of spins or orbitals brings, so the crystal may be unstable against one.", "Through its 3 S, Bi shares edges with 2 Bi, and corners with 2 Bi (Bi–S–Bi 100°). That count leaves out At.", "The strongest bonds, judged by their lengths, form layers, and the shortest contact between those is S–At at 3.88 Å.", "The formation energy is relative to rhombohedral Bi, orthorhombic S₈ and solid At₂ (a calculated form, as the solid has never been made).", "The crystal lies 25 meV per atom above another structure of this formula, one built by analogy with a form of BiSI, in space group Pnma. That structure has a formation energy of −0.416 eV per atom and 32.3 Å³ per atom, and is listed with 12 atoms in its primitive cell. On its own mesh of k-points, that structure's gap is 1.8 eV in r²SCAN+rVV10.", "The relaxed crystal is itself among the listed phases, one built by analogy with a form of BiSI.", "No moments survive from a start with parallel spins.", "The band gap is indirect, from a point near k = (0.3, 0.13, 0.18) to the zone-boundary point k = (0, 0, 0.5). The least direct gap lies at the zone-boundary point k = (0, 0, 0.5). Here k is in the reciprocal axes of the conventional cell."]}, "run_times": {"relaxation_and_ground_state": ["The learned potential PET-MAD, first guess at the structure, which DFT may not use (6 atoms): 15 s on 4 vCPUs (AMD EPYC).", "r²SCAN+rVV10 single point, 3 runs (6 atoms): from 25 s (32 k-points) to 44 s (48 k-points, spin-polarised) on 4 vCPUs (Intel Xeon), summing to 1.9 min.", "r²SCAN+rVV10 relaxation, 3 runs (6 atoms): from 84 s (24 k-points, 7 steps) to 6.6 min (48 k-points, 29 steps) on 4 vCPUs (Intel Xeon), summing to 10 min.", "r²SCAN+rVV10 relaxation (6 atoms, 180 k-points, 6 steps): 43 s on 16 vCPUs (Intel Xeon).", "r²SCAN+rVV10 single point with band energies (6 atoms, 48 k-points, bands at 115 k-points): 14 s on 16 vCPUs (Intel Xeon).", "r²SCAN+rVV10 single point with band energies, 2 runs (6 atoms, 48 k-points): 21 s (bands at 15 k-points) and 26 s (bands at 20 k-points) on 4 vCPUs (Intel Xeon).", "r²SCAN+rVV10+SOC single point with band energies, 2 runs (6 atoms, 32 k-points): 32 s (bands at 15 k-points) and 3.4 min (with a search for the band edges over many further k-points) on 16 vCPUs (Intel Xeon).", "Together these used 2.2 vCPU-hours."]}}